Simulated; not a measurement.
{"material": "amorphous Al₀.₉Ga₀.₁O₁.₅ on GaN", "family": "amorphous insulators on GaN and silicon carbide", "design": {"channel": "GaN", "host": "Al", "guest": "Ga", "share": 0.1, "nitrogen": 0}, "what": "one periodic stack of amorphous Al₀.₉Ga₀.₁O₁.₅ and GaN(0001), with two interfaces", "formula": "Al47Ga125H18N120O87", "method": "Quenched from the melt with the learned potential PET-MAD, and partly relaxed in r²SCAN with the channel's inner planes held. The barriers use this stack's line-up, HSE06 edges for the channel, and dielectric-dependent PBE0 edges for the vibrating glass. The channel is two mirrored halves, whose backs are capped with hydrogen and face each other across a gap.", "check_against_measurements": {"summary": "Barriers for holes were compared with 18 photoemission values from three groups, mostly of simple oxides on GaN. A change of insulator within one group's values was 0.63 eV off, against 1.03 eV for predicting no change, but among the metal oxides alone it was hardly better than predicting no change. Barriers for electrons failed the same check (1.6 eV off, no better than no change), and oxynitrides, the interface's own dipole and the other properties are unchecked.", "properties": {"barrier for holes": {"bar": "missed, with an error in a change of 0.63 eV, where 0.5 was allowed and predicting no change gives 1.03", "least_change_taken_as_resolved": "0.65 eV"}}, "failed": {"barrier for electrons": "an error in a change of 1.63 eV, against a bar of 0.50 and 1.60 for predicting no change"}}, "known_limit": "Against 12 measured cases on GaN and SiC, ten of this method's conduction edges were within about 0.8 eV, as often high as low. MgO's was about 3 eV too low, and that of an oxide of Al and Ti 1.5 eV too high. So a change in the barrier for electrons between insulators was no better than predicting none.", "caveats": ["By our own rule, a cell is partly crystallised if its cations' strongest Bragg peak is over half a perfect crystal's. Glassy ones have 0.15 to 0.4 of it, and some lie between.", "The hybrid's gaps of these glasses can miss those of real films by about 2 eV either way. Silica's is 9.9 eV against a measured 8.9 (Afanas'ev and Stesmans, 2000), and MgO's barriers on GaN are 2.3 eV for holes and 0.1 for electrons, against a measured 1.2 and 2.8 (Supardan and colleagues, 2019)."], "against_photoemission": "This very pair wasn't compared. In the check's Al₂O₃ on GaN, the insulator's conduction edge over the channel's valence edge is 0.13 eV above the median of 3 series of measurements (whose values span 0.8 eV), and the barrier for holes is within 0.1 eV of the median of 2 series of measurements (whose values span 0.8 eV). This design may miss by another amount.", "quench_ps": 13.8, "partly_crystallised": false, "strongest_bragg_peak_of_the_cations": 0.257, "barriers_ev": {"electrons": 2.06, "holes": 1.584}, "r2scan_gap_at_one_k_point_ev": 1.985, "largest_force_left_ev_angstrom": 0.125, "structure_from_learned_potential": {"lattice_angstrom": [[9.567, 5.524, 0.0], [-9.567, 5.524, 0.0], [0.0, 0.0, 45.637]], "sites_fractional": [["Ga", 0.0094, 0.5008, 0.6136], ["Ga", 0.1689, 0.8302, 0.6129], ["Ga", 0.0062, 0.9983, 0.6132], ["Ga", 0.1654, 0.3301, 0.6151], ["Ga", 0.3462, 0.6707, 0.6152], ["Ga", 0.3421, 0.1684, 0.614], ["Ga", 0.5024, 0.5023, 0.6136], ["Ga", 0.6734, 0.8374, 0.6134], ["Ga", 0.5031, 0.0031, 0.616], ["Ga", 0.6727, 0.3424, 0.6178], ["Ga", 0.8331, 0.6674, 0.6134], ["Ga", 0.835, 0.1679, 0.6152], ["N", 0.1768, 0.667, 0.6004], ["N", 0.3346, 0.9988, 0.6006], ["N", 0.1733, 0.1675, 0.6007], ["N", 0.3313, 0.4981, 0.6013], ["N", 0.5059, 0.8383, 0.6005], ["N", 0.5058, 0.3358, 0.6008], ["N", 0.6703, 0.6707, 0.5991], ["N", 0.8416, 0.0048, 0.601], ["N", 0.6708, 0.1731, 0.6022], ["N", 0.8419, 0.5034, 0.6014], ["N", 0.0025, 0.8312, 0.5996], ["N", 0.0005, 0.3305, 0.6003], ["Ga", 0.1684, 0.6664, 0.5577], ["Ga", 0.3338, 0.9999, 0.5578], ["Ga", 0.1678, 0.167, 0.5579], ["Ga", 0.3327, 0.4998, 0.5582], ["Ga", 0.5002, 0.834, 0.5579], ["Ga", 0.5012, 0.3337, 0.5581], ["Ga", 0.6672, 0.6674, 0.5572], ["Ga", 0.8344, 0.001, 0.5579], ["Ga", 0.6672, 0.1681, 0.5588], ["Ga", 0.834, 0.4998, 0.5583], ["Ga", 0.0001, 0.8327, 0.5573], ["Ga", 0.9999, 0.3325, 0.5577], ["N", 0.0, 0.5, 0.5439], ["N", 0.1667, 0.8333, 0.5439], ["N", 0.0, 0.0, 0.5439], ["N", 0.1667, 0.3333, 0.5439], ["N", 0.3333, 0.6667, 0.5439], ["N", 0.3333, 0.1667, 0.5439], ["N", 0.5, 0.5, 0.5439], ["N", 0.6667, 0.8333, 0.5439], ["N", 0.5, 0.0, 0.5439], ["N", 0.6667, 0.3333, 0.5439], ["N", 0.8333, 0.6667, 0.5439], ["N", 0.8333, 0.1667, 0.5439], ["Ga", 0.0, 0.5, 0.501], ["Ga", 0.1667, 0.8333, 0.501], ["Ga", 0.0, 0.0, 0.501], ["Ga", 0.1667, 0.3333, 0.501], ["Ga", 0.3333, 0.6667, 0.501], ["Ga", 0.3333, 0.1667, 0.501], ["Ga", 0.5, 0.5, 0.501], ["Ga", 0.6667, 0.8333, 0.501], ["Ga", 0.5, 0.0, 0.501], ["Ga", 0.6667, 0.3333, 0.501], ["Ga", 0.8333, 0.6667, 0.501], ["Ga", 0.8333, 0.1667, 0.501], ["N", 0.1667, 0.6667, 0.487], ["N", 0.3333, 1.0, 0.487], ["N", 0.1667, 0.1667, 0.487], ["N", 0.3333, 0.5, 0.487], ["N", 0.5, 0.8333, 0.487], ["N", 0.5, 0.3333, 0.487], ["N", 0.6667, 0.6667, 0.487], ["N", 0.8333, 1.0, 0.487], ["N", 0.6667, 0.1667, 0.487], ["N", 0.8333, 0.5, 0.487], ["N", 0.0, 0.8333, 0.487], ["N", 1.0, 0.3333, 0.487], ["Ga", 0.1667, 0.6667, 0.4441], ["Ga", 0.3333, 1.0, 0.4441], ["Ga", 0.1667, 0.1667, 0.4441], ["Ga", 0.3333, 0.5, 0.4441], ["Ga", 0.5, 0.8333, 0.4441], ["Ga", 0.5, 0.3333, 0.4441], ["Ga", 0.6667, 0.6667, 0.4441], ["Ga", 0.8333, 1.0, 0.4441], ["Ga", 0.6667, 0.1667, 0.4441], ["Ga", 0.8333, 0.5, 0.4441], ["Ga", 0.0, 0.8333, 0.4441], ["Ga", 1.0, 0.3333, 0.4441], ["N", 0.0, 0.5, 0.43], ["N", 0.1667, 0.8333, 0.43], ["N", 0.0, 0.0, 0.43], ["N", 0.1667, 0.3333, 0.43], ["N", 0.3333, 0.6667, 0.43], ["N", 0.3333, 0.1667, 0.43], ["N", 0.5, 0.5, 0.43], ["N", 0.6667, 0.8333, 0.43], ["N", 0.5, 0.0, 0.43], ["N", 0.6667, 0.3333, 0.43], ["N", 0.8333, 0.6667, 0.43], ["N", 0.8333, 0.1667, 0.43], ["Ga", 0.0, 0.5, 0.3872], ["Ga", 0.1667, 0.8333, 0.3872], ["Ga", 0.0, 0.0, 0.3872], ["Ga", 0.1667, 0.3333, 0.3872], ["Ga", 0.3333, 0.6667, 0.3872], ["Ga", 0.3333, 0.1667, 0.3872], ["Ga", 0.5, 0.5, 0.3872], ["Ga", 0.6667, 0.8333, 0.3872], ["Ga", 0.5, 0.0, 0.3872], ["Ga", 0.6667, 0.3333, 0.3872], ["Ga", 0.8333, 0.6667, 0.3872], ["Ga", 0.8333, 0.1667, 0.3872], ["N", 0.1667, 0.6667, 0.3731], ["N", 0.3333, 1.0, 0.3731], ["N", 0.1667, 0.1667, 0.3731], ["N", 0.3333, 0.5, 0.3731], ["N", 0.5, 0.8333, 0.3731], ["N", 0.5, 0.3333, 0.3731], ["N", 0.6667, 0.6667, 0.3731], ["N", 0.8333, 1.0, 0.3731], ["N", 0.6667, 0.1667, 0.3731], ["N", 0.8333, 0.5, 0.3731], ["N", 0.0, 0.8333, 0.3731], ["N", 1.0, 0.3333, 0.3731], ["H", 0.3333, 1.0, 0.3508], ["H", 0.1667, 0.1667, 0.3508], ["H", 0.3333, 0.5, 0.3508], ["H", 0.5, 0.8333, 0.3508], ["H", 0.6667, 0.6667, 0.3508], ["H", 0.6667, 0.1667, 0.3508], ["H", 0.8333, 0.5, 0.3508], ["H", 0.0, 0.8333, 0.3508], ["H", 1.0, 0.3333, 0.3508], ["Ga", 0.9934, 0.4992, 0.9984], ["Ga", 0.1686, 0.8278, 0.9983], ["Ga", 0.9951, 0.9901, 0.0001], ["Ga", 0.167, 0.3414, 0.0004], ["Ga", 0.3346, 0.6669, 0.0021], ["Ga", 0.3247, 0.1635, 0.0004], ["Ga", 0.501, 0.5008, 0.9992], ["Ga", 0.6645, 0.8377, 0.0007], ["Ga", 0.4964, 0.9976, 0.0022], ["Ga", 0.656, 0.3229, 0.0011], ["Ga", 0.8248, 0.6587, 0.0001], ["Ga", 0.8315, 0.1667, 0.0001], ["N", 0.1632, 0.6607, 0.014], ["N", 0.3277, 0.9984, 0.0142], ["N", 0.1591, 0.1661, 0.0122], ["N", 0.336, 0.5002, 0.0148], ["N", 0.4992, 0.8345, 0.0155], ["N", 0.4922, 0.3304, 0.0137], ["N", 0.6625, 0.6686, 0.0143], ["N", 0.836, 0.0017, 0.0143], ["N", 0.6637, 0.1618, 0.0154], ["N", 0.8242, 0.4924, 0.0138], ["N", 0.9989, 0.8246, 0.0134], ["N", 0.9977, 0.3351, 0.0134], ["Ga", 0.1657, 0.6657, 0.0567], ["Ga", 0.3323, 0.9993, 0.057], ["Ga", 0.1655, 0.1666, 0.0565], ["Ga", 0.3343, 0.5, 0.0572], ["Ga", 0.5004, 0.8335, 0.0577], ["Ga", 0.4992, 0.3334, 0.0568], ["Ga", 0.6659, 0.6669, 0.0568], ["Ga", 0.834, 0.0005, 0.0569], ["Ga", 0.6667, 0.1661, 0.0575], ["Ga", 0.8326, 0.4992, 0.0566], ["Ga", 0.0002, 0.8316, 0.0565], ["Ga", 0.9996, 0.3341, 0.0565], ["N", 0.0, 0.5, 0.0709], ["N", 0.1667, 0.8333, 0.0709], ["N", 0.0, 0.0, 0.0709], ["N", 0.1667, 0.3333, 0.0709], ["N", 0.3333, 0.6667, 0.0709], ["N", 0.3333, 0.1667, 0.0709], ["N", 0.5, 0.5, 0.0709], ["N", 0.6667, 0.8333, 0.0709], ["N", 0.5, 0.0, 0.0709], ["N", 0.6667, 0.3333, 0.0709], ["N", 0.8333, 0.6667, 0.0709], ["N", 0.8333, 0.1667, 0.0709], ["Ga", 0.0, 0.5, 0.1138], ["Ga", 0.1667, 0.8333, 0.1138], ["Ga", 0.0, 0.0, 0.1138], ["Ga", 0.1667, 0.3333, 0.1138], ["Ga", 0.3333, 0.6667, 0.1138], ["Ga", 0.3333, 0.1667, 0.1138], ["Ga", 0.5, 0.5, 0.1138], ["Ga", 0.6667, 0.8333, 0.1138], ["Ga", 0.5, 0.0, 0.1138], ["Ga", 0.6667, 0.3333, 0.1138], ["Ga", 0.8333, 0.6667, 0.1138], ["Ga", 0.8333, 0.1667, 0.1138], ["N", 0.1667, 0.6667, 0.1278], ["N", 0.3333, 1.0, 0.1278], ["N", 0.1667, 0.1667, 0.1278], ["N", 0.3333, 0.5, 0.1278], ["N", 0.5, 0.8333, 0.1278], ["N", 0.5, 0.3333, 0.1278], ["N", 0.6667, 0.6667, 0.1278], ["N", 0.8333, 1.0, 0.1278], ["N", 0.6667, 0.1667, 0.1278], ["N", 0.8333, 0.5, 0.1278], ["N", 0.0, 0.8333, 0.1278], ["N", 1.0, 0.3333, 0.1278], ["Ga", 0.1667, 0.6667, 0.1707], ["Ga", 0.3333, 1.0, 0.1707], ["Ga", 0.1667, 0.1667, 0.1707], ["Ga", 0.3333, 0.5, 0.1707], ["Ga", 0.5, 0.8333, 0.1707], ["Ga", 0.5, 0.3333, 0.1707], ["Ga", 0.6667, 0.6667, 0.1707], ["Ga", 0.8333, 1.0, 0.1707], ["Ga", 0.6667, 0.1667, 0.1707], ["Ga", 0.8333, 0.5, 0.1707], ["Ga", 0.0, 0.8333, 0.1707], ["Ga", 1.0, 0.3333, 0.1707], ["N", 0.0, 0.5, 0.1848], ["N", 0.1667, 0.8333, 0.1848], ["N", 0.0, 0.0, 0.1848], ["N", 0.1667, 0.3333, 0.1848], ["N", 0.3333, 0.6667, 0.1848], ["N", 0.3333, 0.1667, 0.1848], ["N", 0.5, 0.5, 0.1848], ["N", 0.6667, 0.8333, 0.1848], ["N", 0.5, 0.0, 0.1848], ["N", 0.6667, 0.3333, 0.1848], ["N", 0.8333, 0.6667, 0.1848], ["N", 0.8333, 0.1667, 0.1848], ["Ga", 0.0, 0.5, 0.2276], ["Ga", 0.1667, 0.8333, 0.2276], ["Ga", 0.0, 0.0, 0.2276], ["Ga", 0.1667, 0.3333, 0.2276], ["Ga", 0.3333, 0.6667, 0.2276], ["Ga", 0.3333, 0.1667, 0.2276], ["Ga", 0.5, 0.5, 0.2276], ["Ga", 0.6667, 0.8333, 0.2276], ["Ga", 0.5, 0.0, 0.2276], ["Ga", 0.6667, 0.3333, 0.2276], ["Ga", 0.8333, 0.6667, 0.2276], ["Ga", 0.8333, 0.1667, 0.2276], ["N", 0.1667, 0.6667, 0.2417], ["N", 0.3333, 1.0, 0.2417], ["N", 0.1667, 0.1667, 0.2417], ["N", 0.3333, 0.5, 0.2417], ["N", 0.5, 0.8333, 0.2417], ["N", 0.5, 0.3333, 0.2417], ["N", 0.6667, 0.6667, 0.2417], ["N", 0.8333, 1.0, 0.2417], ["N", 0.6667, 0.1667, 0.2417], ["N", 0.8333, 0.5, 0.2417], ["N", 0.0, 0.8333, 0.2417], ["N", 1.0, 0.3333, 0.2417], ["H", 0.3333, 1.0, 0.264], ["H", 0.1667, 0.1667, 0.264], ["H", 0.3333, 0.5, 0.264], ["H", 0.5, 0.8333, 0.264], ["H", 0.6667, 0.6667, 0.264], ["H", 0.6667, 0.1667, 0.264], ["H", 0.8333, 0.5, 0.264], ["H", 0.0, 0.8333, 0.264], ["H", 1.0, 0.3333, 0.264], ["O", 0.1674, 0.1425, 0.7046], ["Al", 0.3663, 0.538, 0.9429], ["O", 0.8619, 0.0539, 0.7089], ["O", 0.1535, 0.0554, 0.8991], ["O", 0.7871, 0.211, 0.8117], ["Al", 0.1424, 0.0696, 0.9374], ["Al", 0.7389, 0.7372, 0.7847], ["O", 0.6334, 0.0651, 0.7489], ["Al", 0.038, 0.1697, 0.7228], ["O", 0.1239, 0.2747, 0.6547], ["O", 0.5994, 0.0454, 0.8553], ["Al", 0.368, 0.4054, 0.8803], ["Al", 0.715, 0.4454, 0.7827], ["Al", 0.2493, 0.2575, 0.8168], ["O", 0.6812, 0.5058, 0.7073], ["O", 0.1956, 0.4026, 0.961], ["O", 0.9439, 0.19, 0.867], ["Al", 0.4228, 0.0893, 0.6784], ["Al", 0.9245, 0.7207, 0.8806], ["Al", 0.655, 0.2309, 0.836], ["O", 0.3785, 0.6863, 0.9626], ["Al", 0.9973, 0.8133, 0.6684], ["Al", 0.432, 0.4883, 0.782], ["O", 0.9385, 0.8768, 0.7851], ["O", 0.4377, 0.6414, 0.9101], ["O", 0.8357, 0.0685, 0.7657], ["O", 0.5299, 0.9042, 0.9136], ["O", 0.9095, 0.8751, 0.8713], ["O", 0.8415, 0.1775, 0.6575], ["O", 0.9942, 0.6742, 0.8499], ["O", 0.4959, 0.1075, 0.8103], ["Al", 0.6629, 0.3987, 0.8837], ["O", 0.4992, 0.025, 0.6549], ["O", 0.4083, 0.0703, 0.9108], ["Ga", 0.3172, 0.1063, 0.8764], ["O", 0.2917, 0.2561, 0.856], ["O", 0.0385, 0.6081, 0.7481], ["Ga", 0.4246, 0.953, 0.8359], ["O", 0.3048, 0.1358, 0.9585], ["Al", 0.7452, 0.018, 0.6785], ["Al", 0.2695, 0.5779, 0.8897], ["Al", 0.708, 0.9541, 0.7368], ["Al", 0.6615, 0.5768, 0.6731], ["O", 0.6102, 0.7766, 0.8611], ["O", 0.6978, 0.8857, 0.9611], ["O", 0.1619, 0.6446, 0.705], ["O", 0.2955, 0.9872, 0.704], ["Al", 0.1152, 0.7634, 0.7243], ["O", 0.6733, 0.8738, 0.6529], ["O", 0.7962, 0.3462, 0.8641], ["Al", 0.5569, 0.1652, 0.7392], ["Al", 0.4649, 0.6774, 0.8364], ["O", 0.3972, 0.1465, 0.7526], ["O", 0.6966, 0.7017, 0.9154], ["Al", 0.6056, 0.7894, 0.9006], ["O", 0.6942, 0.3049, 0.7612], ["O", 0.2163, 0.0802, 0.8034], ["O", 0.4929, 0.4975, 0.9574], ["O", 0.5134, 0.4224, 0.8998], ["Al", 0.9514, 0.3598, 0.8766], ["O", 0.9965, 0.7864, 0.7045], ["O", 0.3609, 0.6996, 0.6576], ["O", 0.0647, 0.4916, 0.6527], ["Al", 0.9646, 0.0487, 0.7829], ["O", 0.0352, 0.2014, 0.8097], ["O", 0.9726, 0.3478, 0.7623], ["Al", 0.5311, 0.7573, 0.6774], ["Al", 0.7746, 0.8247, 0.845], ["O", 0.9638, 0.5065, 0.9582], ["O", 0.2393, 0.4108, 0.9071], ["O", 0.0398, 0.9829, 0.6535], ["O", 0.0415, 0.1533, 0.9287], ["Al", 0.6087, 0.6044, 0.7321], ["O", 0.2275, 0.6795, 0.9157], ["O", 0.5226, 0.6484, 0.8029], ["Al", 0.1872, 0.6613, 0.6679], ["O", 0.7658, 0.6966, 0.8216], ["O", 0.2569, 0.4065, 0.7971], ["O", 0.1295, 0.7766, 0.6526], ["O", 0.3589, 0.5345, 0.8591], ["O", 0.7789, 0.6489, 0.9612], ["O", 0.538, 0.2264, 0.869], ["O", 0.5179, 0.5451, 0.6515], ["Al", 0.555, 0.0763, 0.8913], ["O", 0.7579, 0.5722, 0.8693], ["O", 0.4244, 0.3314, 0.7986], ["Ga", 0.8156, 0.821, 0.9439], ["Al", 0.4638, 0.1336, 0.9463], ["Al", 0.3674, 0.8166, 0.9398], ["Al", 0.9955, 0.3297, 0.6737], ["Al", 0.1105, 0.9037, 0.7887], ["O", 0.998, 0.9435, 0.9594], ["O", 0.0703, 0.338, 0.7095], ["O", 0.8189, 0.185, 0.9603], ["O", 0.1538, 0.7815, 0.8025], ["O", 0.7855, 0.9626, 0.91], ["O", 0.8283, 0.6935, 0.6539], ["O", 0.1992, 0.8012, 0.959], ["Al", 0.706, 0.0305, 0.9365], ["Al", 0.2289, 0.059, 0.7311], ["O", 0.6741, 0.5665, 0.7676], ["O", 0.4761, 0.9874, 0.9612], ["O", 0.6834, 0.4024, 0.6559], ["O", 0.158, 0.899, 0.7519], ["O", 0.9608, 0.3604, 0.9153], ["Al", 0.8163, 0.5698, 0.8325], ["Al", 0.6425, 0.5312, 0.9319], ["O", 0.814, 0.964, 0.8217], ["O", 0.335, 0.1648, 0.6555], ["O", 0.6178, 0.2778, 0.9618], ["O", 0.2859, 0.9521, 0.8566], ["Al", 0.7171, 0.378, 0.6926], ["Al", 0.1737, 0.1509, 0.6669], ["Al", 0.7842, 0.2001, 0.7712], ["O", 0.8807, 0.3896, 0.6996], ["O", 0.6075, 0.6761, 0.6968], ["Al", 0.8701, 0.1336, 0.8312], ["O", 0.3552, 0.7582, 0.8371], ["O", 0.4366, 0.508, 0.7447], ["O", 0.7343, 0.4373, 0.9199], ["Al", 0.3967, 0.1649, 0.791], ["O", 0.676, 0.3935, 0.8203], ["O", 0.689, 0.1672, 0.9168], ["Al", 0.0466, 0.6187, 0.7853], ["Al", 0.7995, 0.3309, 0.9378], ["Al", 0.074, 0.6629, 0.9354], ["O", 0.988, 0.7251, 0.9146], ["Ga", 0.151, 0.6646, 0.8388], ["Al", 0.0214, 0.4618, 0.7263], ["O", 0.0997, 0.5254, 0.8079], ["Al", 0.0876, 0.3745, 0.7925], ["Ga", 0.9661, 0.0516, 0.8915], ["O", 0.881, 0.568, 0.7959], ["O", 0.6905, 0.7921, 0.7512], ["Al", 0.0861, 0.3252, 0.9303], ["O", 0.5696, 0.2103, 0.7019], ["O", 0.1125, 0.5178, 0.8678], ["O", 0.5999, 0.909, 0.7021], ["O", 0.0967, 0.1237, 0.7549]]}, "structure_after_r2scan": {"lattice_angstrom": [[9.567, 5.524, 0.0], [-9.567, 5.524, 0.0], [0.0, 0.0, 45.637]], "sites_fractional": [["Ga", 0.0087, 0.5003, 0.614], ["Ga", 0.1678, 0.8294, 0.6132], ["Ga", 0.0055, 0.9979, 0.6137], ["Ga", 0.1651, 0.3299, 0.6155], ["Ga", 0.3454, 0.6706, 0.6157], ["Ga", 0.3412, 0.1679, 0.6144], ["Ga", 0.5023, 0.5019, 0.6141], ["Ga", 0.6724, 0.8371, 0.614], ["Ga", 0.502, 0.0033, 0.6163], ["Ga", 0.6722, 0.3422, 0.6181], ["Ga", 0.8323, 0.667, 0.614], ["Ga", 0.8345, 0.1677, 0.6156], ["N", 0.1759, 0.6665, 0.6005], ["N", 0.3332, 0.9982, 0.6008], ["N", 0.1724, 0.167, 0.6009], ["N", 0.3311, 0.4982, 0.6015], ["N", 0.5052, 0.8382, 0.6008], ["N", 0.5052, 0.3352, 0.601], ["N", 0.67, 0.6709, 0.5994], ["N", 0.8409, 0.0044, 0.6013], ["N", 0.6704, 0.1728, 0.6024], ["N", 0.8415, 0.5034, 0.6017], ["N", 0.0016, 0.8308, 0.5998], ["N", 0.0002, 0.3303, 0.6005], ["Ga", 0.1683, 0.6665, 0.5579], ["Ga", 0.3337, 0.9999, 0.5581], ["Ga", 0.1679, 0.1671, 0.5581], ["Ga", 0.3326, 0.4998, 0.5585], ["Ga", 0.5002, 0.8341, 0.5582], ["Ga", 0.5013, 0.3336, 0.5584], ["Ga", 0.6672, 0.6675, 0.5575], ["Ga", 0.8344, 0.001, 0.5582], ["Ga", 0.6671, 0.1681, 0.5591], ["Ga", 0.8339, 0.4999, 0.5586], ["Ga", 0.9999, 0.8327, 0.5575], ["Ga", 0.9999, 0.3324, 0.558], ["N", 0.0, 0.5, 0.5439], ["N", 0.1667, 0.8333, 0.5439], ["N", 0.0, 0.0, 0.5439], ["N", 0.1667, 0.3333, 0.5439], ["N", 0.3333, 0.6667, 0.5439], ["N", 0.3333, 0.1667, 0.5439], ["N", 0.5, 0.5, 0.5439], ["N", 0.6667, 0.8333, 0.5439], ["N", 0.5, 0.0, 0.5439], ["N", 0.6667, 0.3333, 0.5439], ["N", 0.8333, 0.6667, 0.5439], ["N", 0.8333, 0.1667, 0.5439], ["Ga", 0.0, 0.5, 0.501], ["Ga", 0.1667, 0.8333, 0.501], ["Ga", 0.0, 0.0, 0.501], ["Ga", 0.1667, 0.3333, 0.501], ["Ga", 0.3333, 0.6667, 0.501], ["Ga", 0.3333, 0.1667, 0.501], ["Ga", 0.5, 0.5, 0.501], ["Ga", 0.6667, 0.8333, 0.501], ["Ga", 0.5, 0.0, 0.501], ["Ga", 0.6667, 0.3333, 0.501], ["Ga", 0.8333, 0.6667, 0.501], ["Ga", 0.8333, 0.1667, 0.501], ["N", 0.1667, 0.6667, 0.487], ["N", 0.3333, 1.0, 0.487], ["N", 0.1667, 0.1667, 0.487], ["N", 0.3333, 0.5, 0.487], ["N", 0.5, 0.8333, 0.487], ["N", 0.5, 0.3333, 0.487], ["N", 0.6667, 0.6667, 0.487], ["N", 0.8333, 1.0, 0.487], ["N", 0.6667, 0.1667, 0.487], ["N", 0.8333, 0.5, 0.487], ["N", 0.0, 0.8333, 0.487], ["N", 1.0, 0.3333, 0.487], ["Ga", 0.1667, 0.6667, 0.4441], ["Ga", 0.3333, 1.0, 0.4441], ["Ga", 0.1667, 0.1667, 0.4441], ["Ga", 0.3333, 0.5, 0.4441], ["Ga", 0.5, 0.8333, 0.4441], ["Ga", 0.5, 0.3333, 0.4441], ["Ga", 0.6667, 0.6667, 0.4441], ["Ga", 0.8333, 1.0, 0.4441], ["Ga", 0.6667, 0.1667, 0.4441], ["Ga", 0.8333, 0.5, 0.4441], ["Ga", 0.0, 0.8333, 0.4441], ["Ga", 1.0, 0.3333, 0.4441], ["N", 0.0, 0.5, 0.43], ["N", 0.1667, 0.8333, 0.43], ["N", 0.0, 0.0, 0.43], ["N", 0.1667, 0.3333, 0.43], ["N", 0.3333, 0.6667, 0.43], ["N", 0.3333, 0.1667, 0.43], ["N", 0.5, 0.5, 0.43], ["N", 0.6667, 0.8333, 0.43], ["N", 0.5, 0.0, 0.43], ["N", 0.6667, 0.3333, 0.43], ["N", 0.8333, 0.6667, 0.43], ["N", 0.8333, 0.1667, 0.43], ["Ga", 0.0, 0.5, 0.3872], ["Ga", 0.1667, 0.8333, 0.3872], ["Ga", 0.0, 0.0, 0.3872], ["Ga", 0.1667, 0.3333, 0.3872], ["Ga", 0.3333, 0.6667, 0.3872], ["Ga", 0.3333, 0.1667, 0.3872], ["Ga", 0.5, 0.5, 0.3872], ["Ga", 0.6667, 0.8333, 0.3872], ["Ga", 0.5, 0.0, 0.3872], ["Ga", 0.6667, 0.3333, 0.3872], ["Ga", 0.8333, 0.6667, 0.3872], ["Ga", 0.8333, 0.1667, 0.3872], ["N", 0.1667, 0.6667, 0.3731], ["N", 0.3333, 1.0, 0.3731], ["N", 0.1667, 0.1667, 0.3731], ["N", 0.3333, 0.5, 0.3731], ["N", 0.5, 0.8333, 0.3731], ["N", 0.5, 0.3333, 0.3731], ["N", 0.6667, 0.6667, 0.3731], ["N", 0.8333, 1.0, 0.3731], ["N", 0.6667, 0.1667, 0.3731], ["N", 0.8333, 0.5, 0.3731], ["N", 0.0, 0.8333, 0.3731], ["N", 1.0, 0.3333, 0.3731], ["H", 0.3333, 1.0, 0.3508], ["H", 0.1667, 0.1667, 0.3508], ["H", 0.3333, 0.5, 0.3508], ["H", 0.5, 0.8333, 0.3508], ["H", 0.6667, 0.6667, 0.3508], ["H", 0.6667, 0.1667, 0.3508], ["H", 0.8333, 0.5, 0.3508], ["H", 0.0, 0.8333, 0.3508], ["H", 1.0, 0.3333, 0.3508], ["Ga", 0.993, 0.5012, 0.9981], ["Ga", 0.1677, 0.829, 0.998], ["Ga", 0.9949, 0.9917, 0.9996], ["Ga", 0.1664, 0.3431, 1.0], ["Ga", 0.3338, 0.668, 0.0016], ["Ga", 0.3247, 0.1651, 1.0], ["Ga", 0.5003, 0.5025, 0.9988], ["Ga", 0.6638, 0.8391, 0.0003], ["Ga", 0.4957, 0.9984, 0.0018], ["Ga", 0.6559, 0.3242, 0.0008], ["Ga", 0.8239, 0.6602, 0.9997], ["Ga", 0.8309, 0.168, 0.9999], ["N", 0.1631, 0.6624, 0.0139], ["N", 0.3272, 0.9996, 0.014], ["N", 0.1592, 0.1677, 0.012], ["N", 0.3354, 0.5015, 0.0146], ["N", 0.4985, 0.8355, 0.0154], ["N", 0.4921, 0.3322, 0.0136], ["N", 0.6617, 0.6701, 0.0142], ["N", 0.8358, 0.0029, 0.0141], ["N", 0.6629, 0.1626, 0.0153], ["N", 0.8237, 0.4941, 0.0137], ["N", 0.9981, 0.8262, 0.0131], ["N", 0.9973, 0.3368, 0.0133], ["Ga", 0.1657, 0.6658, 0.0565], ["Ga", 0.3321, 0.9993, 0.0567], ["Ga", 0.1654, 0.1668, 0.0562], ["Ga", 0.3344, 0.5003, 0.057], ["Ga", 0.5004, 0.8337, 0.0575], ["Ga", 0.4992, 0.3336, 0.0566], ["Ga", 0.6658, 0.667, 0.0566], ["Ga", 0.8339, 0.0007, 0.0567], ["Ga", 0.6666, 0.1661, 0.0573], ["Ga", 0.8325, 0.4993, 0.0564], ["Ga", 0.0001, 0.8316, 0.0562], ["Ga", 0.9995, 0.3342, 0.0563], ["N", 0.0, 0.5, 0.0709], ["N", 0.1667, 0.8333, 0.0709], ["N", 0.0, 0.0, 0.0709], ["N", 0.1667, 0.3333, 0.0709], ["N", 0.3333, 0.6667, 0.0709], ["N", 0.3333, 0.1667, 0.0709], ["N", 0.5, 0.5, 0.0709], ["N", 0.6667, 0.8333, 0.0709], ["N", 0.5, 0.0, 0.0709], ["N", 0.6667, 0.3333, 0.0709], ["N", 0.8333, 0.6667, 0.0709], ["N", 0.8333, 0.1667, 0.0709], ["Ga", 0.0, 0.5, 0.1138], ["Ga", 0.1667, 0.8333, 0.1138], ["Ga", 0.0, 0.0, 0.1138], ["Ga", 0.1667, 0.3333, 0.1138], ["Ga", 0.3333, 0.6667, 0.1138], ["Ga", 0.3333, 0.1667, 0.1138], ["Ga", 0.5, 0.5, 0.1138], ["Ga", 0.6667, 0.8333, 0.1138], ["Ga", 0.5, 0.0, 0.1138], ["Ga", 0.6667, 0.3333, 0.1138], ["Ga", 0.8333, 0.6667, 0.1138], ["Ga", 0.8333, 0.1667, 0.1138], ["N", 0.1667, 0.6667, 0.1278], ["N", 0.3333, 1.0, 0.1278], ["N", 0.1667, 0.1667, 0.1278], ["N", 0.3333, 0.5, 0.1278], ["N", 0.5, 0.8333, 0.1278], ["N", 0.5, 0.3333, 0.1278], ["N", 0.6667, 0.6667, 0.1278], ["N", 0.8333, 1.0, 0.1278], ["N", 0.6667, 0.1667, 0.1278], ["N", 0.8333, 0.5, 0.1278], ["N", 0.0, 0.8333, 0.1278], ["N", 1.0, 0.3333, 0.1278], ["Ga", 0.1667, 0.6667, 0.1707], ["Ga", 0.3333, 1.0, 0.1707], ["Ga", 0.1667, 0.1667, 0.1707], ["Ga", 0.3333, 0.5, 0.1707], ["Ga", 0.5, 0.8333, 0.1707], ["Ga", 0.5, 0.3333, 0.1707], ["Ga", 0.6667, 0.6667, 0.1707], ["Ga", 0.8333, 1.0, 0.1707], ["Ga", 0.6667, 0.1667, 0.1707], ["Ga", 0.8333, 0.5, 0.1707], ["Ga", 0.0, 0.8333, 0.1707], ["Ga", 1.0, 0.3333, 0.1707], ["N", 0.0, 0.5, 0.1848], ["N", 0.1667, 0.8333, 0.1848], ["N", 0.0, 0.0, 0.1848], ["N", 0.1667, 0.3333, 0.1848], ["N", 0.3333, 0.6667, 0.1848], ["N", 0.3333, 0.1667, 0.1848], ["N", 0.5, 0.5, 0.1848], ["N", 0.6667, 0.8333, 0.1848], ["N", 0.5, 0.0, 0.1848], ["N", 0.6667, 0.3333, 0.1848], ["N", 0.8333, 0.6667, 0.1848], ["N", 0.8333, 0.1667, 0.1848], ["Ga", 0.0, 0.5, 0.2276], ["Ga", 0.1667, 0.8333, 0.2276], ["Ga", 0.0, 0.0, 0.2276], ["Ga", 0.1667, 0.3333, 0.2276], ["Ga", 0.3333, 0.6667, 0.2276], ["Ga", 0.3333, 0.1667, 0.2276], ["Ga", 0.5, 0.5, 0.2276], ["Ga", 0.6667, 0.8333, 0.2276], ["Ga", 0.5, 0.0, 0.2276], ["Ga", 0.6667, 0.3333, 0.2276], ["Ga", 0.8333, 0.6667, 0.2276], ["Ga", 0.8333, 0.1667, 0.2276], ["N", 0.1667, 0.6667, 0.2417], ["N", 0.3333, 1.0, 0.2417], ["N", 0.1667, 0.1667, 0.2417], ["N", 0.3333, 0.5, 0.2417], ["N", 0.5, 0.8333, 0.2417], ["N", 0.5, 0.3333, 0.2417], ["N", 0.6667, 0.6667, 0.2417], ["N", 0.8333, 1.0, 0.2417], ["N", 0.6667, 0.1667, 0.2417], ["N", 0.8333, 0.5, 0.2417], ["N", 0.0, 0.8333, 0.2417], ["N", 1.0, 0.3333, 0.2417], ["H", 0.3333, 1.0, 0.264], ["H", 0.1667, 0.1667, 0.264], ["H", 0.3333, 0.5, 0.264], ["H", 0.5, 0.8333, 0.264], ["H", 0.6667, 0.6667, 0.264], ["H", 0.6667, 0.1667, 0.264], ["H", 0.8333, 0.5, 0.264], ["H", 0.0, 0.8333, 0.264], ["H", 1.0, 0.3333, 0.264], ["O", 0.1653, 0.1421, 0.7051], ["Al", 0.365, 0.5396, 0.9424], ["O", 0.8617, 0.0551, 0.7094], ["O", 0.1526, 0.0573, 0.8988], ["O", 0.7848, 0.2112, 0.8119], ["Al", 0.1421, 0.0717, 0.9369], ["Al", 0.7371, 0.7372, 0.7848], ["O", 0.6314, 0.0649, 0.749], ["Al", 0.0372, 0.1707, 0.7236], ["O", 0.1229, 0.2746, 0.655], ["O", 0.5974, 0.0456, 0.8553], ["Al", 0.3662, 0.4056, 0.8801], ["Al", 0.7124, 0.4451, 0.7831], ["Al", 0.2471, 0.258, 0.8167], ["O", 0.6797, 0.5057, 0.7078], ["O", 0.1949, 0.4046, 0.9607], ["O", 0.943, 0.1921, 0.867], ["Al", 0.4218, 0.0899, 0.6789], ["Al", 0.9221, 0.7219, 0.8806], ["Al", 0.6529, 0.2313, 0.8362], ["O", 0.377, 0.6873, 0.9622], ["Al", 0.9968, 0.8132, 0.6691], ["Al", 0.4298, 0.4885, 0.7821], ["O", 0.9365, 0.8765, 0.7852], ["O", 0.4363, 0.6441, 0.9098], ["O", 0.835, 0.0691, 0.766], ["O", 0.5292, 0.9057, 0.9136], ["O", 0.9082, 0.8765, 0.8712], ["O", 0.8418, 0.1773, 0.6578], ["O", 0.9914, 0.6736, 0.8502], ["O", 0.4936, 0.1079, 0.8106], ["Al", 0.6607, 0.3997, 0.8836], ["O", 0.4981, 0.0263, 0.6551], ["O", 0.4065, 0.0701, 0.9107], ["Ga", 0.3158, 0.1072, 0.8761], ["O", 0.2889, 0.2561, 0.8559], ["O", 0.0353, 0.6069, 0.7485], ["Ga", 0.4225, 0.9522, 0.8359], ["O", 0.3041, 0.1368, 0.9582], ["Al", 0.7447, 0.0185, 0.6791], ["Al", 0.2683, 0.5795, 0.8893], ["Al", 0.7073, 0.9547, 0.7373], ["Al", 0.6611, 0.5779, 0.6738], ["O", 0.6086, 0.778, 0.8608], ["O", 0.6983, 0.8889, 0.9609], ["O", 0.1594, 0.644, 0.7055], ["O", 0.293, 0.9871, 0.7041], ["Al", 0.113, 0.7624, 0.725], ["O", 0.6719, 0.8743, 0.6534], ["O", 0.7937, 0.3466, 0.8643], ["Al", 0.5552, 0.1652, 0.7397], ["Al", 0.4629, 0.6779, 0.8362], ["O", 0.3957, 0.1466, 0.753], ["O", 0.6944, 0.7034, 0.915], ["Al", 0.6044, 0.7915, 0.9002], ["O", 0.6924, 0.3049, 0.7616], ["O", 0.2139, 0.0804, 0.8036], ["O", 0.4918, 0.4998, 0.9572], ["O", 0.5107, 0.4224, 0.8999], ["Al", 0.9496, 0.3611, 0.8765], ["O", 0.9949, 0.786, 0.7051], ["O", 0.3598, 0.7003, 0.658], ["O", 0.0641, 0.4914, 0.6531], ["Al", 0.9631, 0.0484, 0.7831], ["O", 0.0333, 0.2015, 0.8098], ["O", 0.9697, 0.3473, 0.7626], ["Al", 0.53, 0.7581, 0.6781], ["Al", 0.7731, 0.8259, 0.8449], ["O", 0.9625, 0.5088, 0.9581], ["O", 0.2383, 0.4126, 0.9068], ["O", 0.0399, 0.9829, 0.6539], ["O", 0.0411, 0.1554, 0.9285], ["Al", 0.6068, 0.6043, 0.7325], ["O", 0.2254, 0.6799, 0.9155], ["O", 0.5205, 0.6493, 0.8027], ["Al", 0.1858, 0.6611, 0.6685], ["O", 0.7638, 0.6972, 0.8217], ["O", 0.2547, 0.4072, 0.7971], ["O", 0.1279, 0.7757, 0.6529], ["O", 0.3579, 0.5353, 0.859], ["O", 0.7768, 0.6511, 0.9611], ["O", 0.5358, 0.2278, 0.8691], ["O", 0.5184, 0.546, 0.6518], ["Al", 0.5536, 0.0779, 0.891], ["O", 0.7554, 0.5733, 0.8696], ["O", 0.4224, 0.3316, 0.7987], ["Ga", 0.8145, 0.8229, 0.9433], ["Al", 0.4628, 0.1337, 0.946], ["Al", 0.3658, 0.8174, 0.9393], ["Al", 0.9949, 0.3298, 0.6743], ["Al", 0.1084, 0.9036, 0.789], ["O", 0.9973, 0.9461, 0.9589], ["O", 0.0699, 0.3387, 0.71], ["O", 0.8179, 0.1867, 0.9602], ["O", 0.1512, 0.7812, 0.8027], ["O", 0.7847, 0.9645, 0.9098], ["O", 0.8279, 0.6946, 0.6544], ["O", 0.1979, 0.8018, 0.9588], ["Al", 0.7058, 0.0328, 0.936], ["Al", 0.2274, 0.0589, 0.7316], ["O", 0.6727, 0.5665, 0.7678], ["O", 0.4746, 0.9873, 0.961], ["O", 0.6823, 0.4029, 0.6562], ["O", 0.1568, 0.8988, 0.7522], ["O", 0.9599, 0.3622, 0.9152], ["Al", 0.8138, 0.5702, 0.8328], ["Al", 0.6409, 0.5331, 0.9315], ["O", 0.8129, 0.9651, 0.8218], ["O", 0.3336, 0.1644, 0.6559], ["O", 0.6167, 0.2769, 0.9618], ["O", 0.2853, 0.9512, 0.8572], ["Al", 0.7153, 0.3781, 0.693], ["Al", 0.1727, 0.151, 0.6676], ["Al", 0.7819, 0.1995, 0.7715], ["O", 0.8789, 0.3899, 0.6998], ["O", 0.6066, 0.6768, 0.6973], ["Al", 0.8686, 0.1344, 0.8313], ["O", 0.3527, 0.7577, 0.8373], ["O", 0.4347, 0.5071, 0.7448], ["O", 0.7324, 0.4385, 0.9198], ["Al", 0.3943, 0.1649, 0.7913], ["O", 0.673, 0.3936, 0.8206], ["O", 0.6876, 0.1688, 0.9165], ["Al", 0.0438, 0.6183, 0.7857], ["Al", 0.7982, 0.3323, 0.9374], ["Al", 0.0723, 0.6645, 0.935], ["O", 0.9865, 0.7279, 0.9146], ["Ga", 0.1482, 0.6646, 0.8389], ["Al", 0.0189, 0.4611, 0.7268], ["O", 0.096, 0.5243, 0.8083], ["Al", 0.0854, 0.3746, 0.7927], ["Ga", 0.9653, 0.0533, 0.8911], ["O", 0.8783, 0.5678, 0.7962], ["O", 0.6886, 0.792, 0.7513], ["Al", 0.0854, 0.3271, 0.93], ["O", 0.5682, 0.2105, 0.7023], ["O", 0.1105, 0.5183, 0.8678], ["O", 0.5992, 0.9101, 0.7025], ["O", 0.0956, 0.1233, 0.7553]]}, "definitions": "The barrier for holes is the channel's valence edge less the insulator's, and that for electrons is the insulator's conduction edge less the channel's. By our own rule, the glass's valence edge passes over one filled level for every 20 anions, which in oxides usually puts it 0.2 to 0.7 eV under the highest, and with nitrogen can put it further. Its conduction edge passes over up to as many empty levels that are spread over fewer than ten atoms.", "run_times": ["r²SCAN and HSE06 on the channel's crystal (4 atoms): 11 s on 16 vCPUs (Intel Xeon).", "melt, quench and vibrations of the glass with PET-MAD, 6 runs (125 atoms): 2,882 to 3,469 s each on 4 vCPUs (AMD EPYC).", "r²SCAN relaxation of the glass in the DFT code, 6 runs (125 atoms): 82 to 259 s each on 16 vCPUs (AMD EPYC).", "levels of the glass in the DFT code, once with HSE06 and twice with dielectric-dependent PBE0, 6 runs (125 atoms): 186 to 327 s each on 16 vCPUs (AMD EPYC).", "melt and quench of the insulator on the channel with PET-MAD, 10 runs (307 atoms): 750 to 2,864 s each on 16 vCPUs (AMD EPYC, Intel Xeon).", "r²SCAN relaxation of the stack in the DFT code, 10 runs (397 atoms): 287 to 621 s each on 16 vCPUs (AMD EPYC, Intel Xeon)."]}